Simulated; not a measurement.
{"film": "Rh", "face": "Rh(111)", "precursor": "[RhCl(CO)2]2", "co_reactants": ["O3"], "about": "A calculated cycle of thermal atomic layer deposition (ALD), in growth on one face of the film itself, so it says nothing of nucleation on another material. Its values are calculated, and use a measurement only where they say so. The precursor and the process may never have been tried, and volatility wasn't calculated. * marks an adsorbed species, (g) a gas and (s) a solid. Formulas show which atoms are joined, and no multiple bonds.", "caveat": "In rev-vdW-DF2's tests of this slab with Cl, CO and an adatom, a finer k-mesh than the energies' moved an energy of adsorption by up to 0.01 eV (0.6%), a wider cell (where the site was the same) by 0.04 eV (2.1%), and more held layers by 0.06 eV (3.0%), where the percentages are of those energies' mean size. The clean slab has no moment in rev-vdW-DF2, but r²SCAN+rVV10 has a magnetic state that is 3 meV an atom lower, which isn't used.", "series": ["Thermal ALD on Rh(111) with O3, in which the metal's precursor changes", "Thermal ALD on Rh(111) from [RhCl(CO)2]2, in which the co-reactant changes", "Thermal ALD from [RhCl(CO)2]2 and O3, in which the film or its face changes"], "conditions": "[RhCl(CO)2]2 at 10 Pa for 2 s, then O3 at 100 Pa for 10 s, each followed by 5 s in vacuum. Single RhCl(CO)2 units are in equilibrium with larger molecules, which are taken to land as such units with no barrier.", "method": {"slab": "The slab was cut from the crystal at rev-vdW-DF2's lattice (a = 3.811 Å), and is 6.6 Å thick, with its lowest 50% of atoms held.", "dft": "Plane-wave PAW DFT in our DFT code. Each adsorbed fragment and each step was calculated alone on a slab about 11 to 14 Å wide. Learned potentials proposed poses and paths, and rev-vdW-DF2 gave the structures and the adsorbates' harmonic vibrations. r²SCAN+rVV10, optB88-vdW and RPBE are single points on those. optB88-vdW is close kin to rev-vdW-DF2, so their agreement shows little. RPBE has no dispersion, and can leave a molecule unbound on those structures, which acts as a false barrier to its landing, so its kinetics means little for bulky precursors.", "network": "The steps were listed by rule: the loss of each ligand, the scissions of small fragments, chosen transfers of H and of ligands, and the ways to volatile products. A step outside that list may be faster. A metal complex or silane that any of our cycles doses is taken only in the pose in which it lands, even where a step makes it on the face. Some have a form that is lower by 0.2 to about 2 eV, so such a step can be far too slow. No step here joins C* to C2*, which can matter. ", "rates": "Harmonic transition-state theory, on the adsorbates' own modes less a saddle's lowest, with those under 50 cm⁻¹ raised to that, and ideal gases with their full entropy. There's no tunnelling, and equivalent paths count once. Diffusion and a molecule's landing in its adsorbed state are assumed to have no barrier. An atom joins or leaves a solid, with no barrier, as a bare adatom. On a flat face a lone one usually lies well above the solid, so the last ligand may leave more easily at a real step or island. A metal atom can also do so with one of the face's O, as at a kink, and in a further run with one halogen. Either can give etching, which may or may not be real. Where DFT's layers of a compound film's own elements, or of Al or Zn, gather into islands, atoms also pass straight between those and the solids, which can speed etching as well as growth, though a step's values are a lone adatom's. Other atoms first have to leave theirs.", "simulation": "Our own mean-field rate equations, with 15 sites a nm² and nothing fitted to measurements, ran from the clean face for up to 100 cycles. Residues can go on building up for thousands, so even a growth that isn't marked as still changing may later fall, or stop. By-products never return, one with a metal, Si or B but no C or H leaves no faster than its vapour pressure in that functional allows (where it isn't also a reactant, and the calculated solids and 100 Pa of O2 can make it up; RPBE's is often many powers of ten above the others', and can give false etching), and the face keeps its structure. In a cycle, residues stay on top and block the face, and a solid that their chemical potentials favour is only noted. The precursor was also run by itself, on the steps that all its cycles on this face share, and once more with its metal's carbides, nitrides, oxides and phosphides free to grow and one atomic layer of the film within reach. Any carbon of its own can also become graphite, with no barrier, in a third such run, and in no other. In those three its own O, and its N except on a nitride, are crowded as its other fragments are. No other solid has a surface of its own, so the model can miss the growth of an oxide that ends a real window. The cycles ended sooner only where they repeated exactly, or were very slow to integrate. Any others are marked as still changing if their deposit varied by over 5% plus 0.005 atoms a nm² in the last 30, unless they swing. A swing's mean can depend on the time steps. Bare foreign adatoms that are under 1e-20 a site name no solid, unless the face also holds islands of them, or bare carbon chains. A gas whose solids weren't calculated is assumed to have another halide's vapour pressure: RhCl3 takes RhI3's. In rev-vdW-DF2 at 300 °C, 37 pairs of one metal's like chlorides, bromides and iodides, of which at least one was under 100 Pa, differed by a mean 0.8 powers of ten (6% of the free energy of vaporisation), and Mo's and Rh's fluorides by up to 4.", "crowding": "A fragment's binding weakens as in DFT's layers of it, or of one with the same two or more atoms other than H, and steeply beyond the densest, which a small cell can make too sharp for a large ligand. Any other, and NH3, is raised by the layer's spreading pressure times its van der Waals footprint, and if it's volatile by at most its binding. Any attraction in DFT's layers is left out, unless single atoms gather into islands. A gas with a calculated vapour pressure counts as volatile above 1e-4 Pa, a sharp switch that can itself start or stop the growth. Only this cycle's own layers lend their curves, so another cycle on this face may crowd the same fragment differently. A molecule that may lie on top of the layer takes almost no room, so one that evaporates slowly can pile up past a layer. A metal complex's saddle is raised as its reactants are, and any other by the mean of its two sides. There are no hydrogen bonds between unlike species, so NH3 and H2O are hindered too much. In 5678 of our rev-vdW-DF2 calculations of a fragment or a saddle in a layer of another, made after this rule was chosen, the mean rise was 0.52 eV, and 0.80 eV by this rule, whose mean error was 0.50 eV (77% of the rises' mean size). 40% of those layers were of O, CO, Cl or F, and 75% on pure metals. A full layer can jam, since a step's products need their whole size in it, which can give a false lack of growth. Growth can be very sensitive to those sizes: making one residue 7% smaller cut one cycle's a hundredfold, and giving fragments that differ only in H their own sizes, in place of one, moved some onsets by over 200 K, in several functionals alike. The model also assumes that H crowds only H, that bare metal atoms crowd only each other, that a co-reactant's own O, N, halogen, Si, B, Al or Zn species crowd only each other (but for O beside a halide or oxide precursor), and that all the rest crowd each other. In DFT's layers those groups do crowd each other. The assumption stands in for a real layer's defects and for reactions on top of it, so the groups' amounts can add up to more than a real face holds. One further run has a single group."}, "checks_against_measurements": ["This model missed our pass mark against published processes (70% of each outcome right, and temperatures within 50 K, better than guessing their median and 75% in order). So did an earlier version, whose cases guided its changes. It ran at its own doses, on flat faces, and is fitted to no case, but wasn't built blind to any. Growth counted, self-limited or not, at any temperature that the paper tried, unless one foreign solid stayed favoured. The figures are rev-vdW-DF2's. Its new cases are too few for a pass. Of 6 processes that grew the metal, it grew it in 3, but all of those are just old cases with one more dose. In 6 that grew an oxide or a nitride, it grew no metal, but nothing else either. For 7 precursors, its temperatures of decomposition were a mean 219 K from the published ones (42% of the absolute temperature; +162 K with its sign), or 120 K (23%; +40 K) if their carbon can become graphite, against 85 K for guessing their median. Many of the published ones are only upper bounds, and one is disputed. On the old cases, which are no test of the changes, it grew the metal in 19 of the 24 that did (RPBE in 4, and rev-vdW-DF2 in 2 if every adsorbate crowds every other), and wrongly in 3 of the 11 that didn't. It was off by 78 K (16%; +58 K) in 18 lowest reported temperatures of growth, against 47 K for guessing, and by 267 K (50%; +255 K) in 8 of decomposition, or 126 K (24%; +37 K) with graphite, against 86 K. Temperatures outside 50 to 650 °C count as those ends, and without graphite 9 of the 15 precursors didn't decompose below 650 °C. Most of the processes that grew the metal burn the ligands of Ru, Rh or Ir, and none confirms the model's growth from a chloride, or of a silicide or an aluminide.", "Against the tabulated enthalpies of 26 whole reactions of 12 precursors (halides, carbonyls and RuO₄), for each molecule of precursor, the mean absolute error was 1.57 eV (47% of the mean size) in rev-vdW-DF2, 1.59 (47%) in r²SCAN+rVV10, 1.94 (57%) in optB88-vdW and 1.76 (52%) in RPBE. Every one was too far uphill in every method, so the methods' spread doesn't show this error. VASP repeated three of them in all but RPBE, and was a further 0.05 to 0.36 eV uphill (2% to 13% of the error). In rev-vdW-DF2, 93 differences between them of over 0.3 eV (5.1 on average) were 15% off, and 95% had the right sign. So rev-vdW-DF2 missed our pass mark (0.5 eV and 15%). For 3 that burn two precursors' ligands, the mean absolute error was 5.53 eV (8.9% of the mean size) in rev-vdW-DF2, 4.46 (7.1%) in r²SCAN+rVV10, 5.67 (9.1%) in optB88-vdW and 4.88 (7.8%) in RPBE. So rev-vdW-DF2 missed our pass mark (the same).", "Against 15 barriers of small molecules on Ru, Rh, Ir and NiAl, derived from measurements (three are those of functionals that match molecular beams, one of them RPBE), the mean absolute error was 0.41 eV (46% of the mean size) in rev-vdW-DF2, 0.50 (55%) in r²SCAN+rVV10, 0.35 (39%) in optB88-vdW and 0.16 (18%) in RPBE. On average rev-vdW-DF2 put the 7 from the gas 0.56 eV (77%) too low, the 5 splittings on the surface 0.29 eV (31%) too low and the 3 recombinations 0.28 eV (22%) too high. In rev-vdW-DF2, 29 differences between them of over 0.2 eV (0.87 on average) were 58% off, and 86% had the right sign. So rev-vdW-DF2 missed our pass mark (0.2 eV and 25%, with differences under 50% off and 85% right in sign). RPBE met it. Trends between faces are barely tested. No measured case had a halogen, a precursor or a large ligand, or was on Mo or a silicide.", "Against 9 binding energies of H, O and small molecules on Ru, Rh and Ir, derived from measurements, the mean absolute error was 0.33 eV (29% of the mean size) in rev-vdW-DF2, 0.49 (43%) in r²SCAN+rVV10, 0.33 (29%) in optB88-vdW and 0.29 (25%) in RPBE. In rev-vdW-DF2, all of them were too strong. RPBE's error is mostly that of NH₃ and two alkanes, which it binds too weakly or not at all. In rev-vdW-DF2, 7 differences between them of over 0.2 eV (0.61 on average) were 25% off, and 100% had the right sign. So rev-vdW-DF2 missed our pass mark (0.2 eV and 25%, with differences under 50% off and 85% right in sign). Trends between faces are barely tested. No measured case had a halogen, a precursor or a large ligand, or was on Mo or a compound."], "this_network": {"fragments": 20, "steps": {"with a saddle": 18, "dropped, since a fragment of theirs falls apart by itself": 2}, "layers": 5}, "how_steps_are_given": "Each functional's list is the reaction energy and the barrier (electronic, in eV), and log10 of the rate constant per second at 200, 300 and 400 °C. All are for the bare face, and count from reactants that lie apart, so crowding changes them. A rate is the constant times each reactant's coverage, and a landing's is for one site at its dose's pressure. The bonds and the prefactor are rev-vdW-DF2's, and the prefactor goes with the electronic barrier at 300 °C. The lists of fastest steps rank only scissions, chosen transfers and desorption, and not additions or most other reverse steps, which may be faster.", "cycle": {"simulation": "rev-vdW-DF2's at 250 °C", "outcome": "self-limited growth", "its last cycle's balance for each Rh atom, to two figures, without traces but with side reactions, which an endless supply of gas can make huge": "0.42 [RhCl(CO)2]2(g) + 0.17 RhCl(CO)2(g) + 4e+06 O3(g) → Rh(s) + 1.2 CO2(g) + 0.22 Cl2(g) + 0.84 CO(g) + 5.9e+06 O2(g) + 0.57 Cl(g)", "doubt": "For its gases to leave at 250 °C, the model's crowding has to weaken their binding: Cl's by at least 2.0 eV and Cl2's by at least 2.6 eV. On a real face they may stay, or react in another way.", "route": "One closed route along that cycle's net flows, for one unit of Rh. Others run beside it, so its net reaction needn't be the balance. By rev-vdW-DF2's free energies, about 1e-2 Pa of each by-product would stop it, and the model lets none build up. On balance this route takes up no O3.", "net": {"reaction": "1/2 [RhCl(CO)2]2(g) → Rh(s) + 2 CO(g) + Cl(g)", "electronic energy, and free energy at 200, 300 and 400 °C with each gas at 1 bar, in eV": {"rev-vdW-DF2": [3.94, 2.26, 1.94, 1.62], "r²SCAN+rVV10": [4.08, 2.41, 2.08, 1.76], "optB88-vdW": [3.89, 2.22, 1.89, 1.57], "RPBE": [3.9, 2.23, 1.91, 1.59]}, "agreement": "The functionals agree on the sign at 300 °C, where they differ by up to 0.19 eV, or 10% of its mean size.", "by_other_methods": {"about": "Enthalpy at 298 K, partly from measurement. The gases and the solid's free atoms are in each method, in Gaussians, with rev-vdW-DF2's vibrations. The atoms condense by their elements' measured enthalpies of sublimation (CRC Handbook, 2000), and a compound forms from its elements in rev-vdW-DF2. It has no spin–orbit coupling, whose lowering of a heavy atom would put deposition further downhill. No rate or simulation uses it. Against the tabulated enthalpies of 12 reductions of gaseous halides and oxides by H₂, the mean absolute error was 0.46 eV (20% of the mean size) in ωB97M-V, 0.55 (23%) in ωB97M(2) and 0.35 (15%) in CCSD(T). So ωB97M-V missed our pass mark (0.5 eV and 15%). On the 26 reactions by which the slabs' methods were checked, the mean absolute error was 0.72 eV (21% of the mean size) in ωB97M-V, 0.85 (25%) in ωB97M(2) and 0.32 (9.4%) in CCSD(T). On the 3 that burn ligands, the mean absolute error was 1.68 eV (2.7% of the mean size) in ωB97M-V, 1.68 (2.7%) in ωB97M(2) and 0.32 (2.1%) in CCSD(T) (on the 1 that gave a value). No scored case had Rh or Ir.", "enthalpy_at_25_°C_eV": {"ωB97M-V": 2.84, "ωB97M(2)": 3.4}}}, "doses": [{"dose": "[RhCl(CO)2]2", "sum": "1/2 [RhCl(CO)2]2(g) → Rh(s) + 2 CO(g) + Cl*", "steps": [{"step": "[RhCl(CO)2]2(g) → 2 RhCl(CO)2*", "times": "1/2", "rev-vdW-DF2": [-4.76, 0.0, 3.6, 3.6, 3.5], "r²SCAN+rVV10": [-5.65, 0.0, 3.6, 3.6, 3.5], "optB88-vdW": [-4.65, 0.0, 3.6, 3.6, 3.5], "RPBE": [-2.03, 0.0, 3.6, 3.5, 2.6]}, {"step": "RhCl(CO)2* → RhCl(CO)* + CO*", "rev-vdW-DF2": [-0.39, 0.29, 10.1, 10.6, 11.0], "r²SCAN+rVV10": [-0.37, 0.31, 9.8, 10.4, 10.8], "optB88-vdW": [-0.37, 0.27, 10.2, 10.7, 11.1], "RPBE": [-0.46, 0.26, 10.4, 10.9, 11.2], "bonds_at_the_saddle": "Rh–C 2.51 Å", "log10_prefactor": 13.1}, {"step": "RhCl(CO)* → RhCl* + CO*", "rev-vdW-DF2": [0.47, 0.49, 7.5, 8.4, 9.0], "r²SCAN+rVV10": [0.51, 0.51, 7.3, 8.2, 8.9], "optB88-vdW": [0.5, 0.53, 7.1, 8.1, 8.7], "RPBE": [0.54, 0.63, 6.1, 7.2, 8.0], "bonds_at_the_saddle": "Rh–O 2.75 Å", "log10_prefactor": 12.7}, {"step": "RhCl* → Rh* + Cl*", "rev-vdW-DF2": [-0.02, 0.23, 10.1, 10.5, 10.8], "r²SCAN+rVV10": [-0.03, 0.24, 10.0, 10.4, 10.8], "optB88-vdW": [0.03, 0.26, 9.7, 10.2, 10.6], "RPBE": [0.07, 0.32, 9.2, 9.7, 10.2], "bonds_at_the_saddle": "Rh–Cl 2.86 Å", "log10_prefactor": 12.5}, {"step": "CO* → CO(g)", "times": "2", "rev-vdW-DF2": [2.1, 2.1, -5.7, -1.9, 0.7], "r²SCAN+rVV10": [2.3, 2.3, -7.8, -3.7, -0.8], "optB88-vdW": [2.0, 2.0, -4.6, -1.0, 1.5], "RPBE": [1.58, 1.58, -0.2, 2.7, 4.6], "log10_prefactor": 16.6}, {"step": "Rh* → Rh(s)", "reaction_energy_eV": {"rev-vdW-DF2": -1.55, "r²SCAN+rVV10": -1.62, "optB88-vdW": -1.47, "RPBE": -1.36}}]}, {"dose": "O3", "sum": "Cl* → Cl(g)", "steps": [{"step": "Cl* → Cl(g)", "rev-vdW-DF2": [3.6, 3.6, -23.4, -16.8, -12.2], "r²SCAN+rVV10": [3.81, 3.81, -25.6, -18.7, -13.7], "optB88-vdW": [3.52, 3.52, -22.5, -16.1, -11.6], "RPBE": [2.95, 2.95, -16.5, -11.1, -7.3], "log10_prefactor": 14.8}]}]}, "competing_reactions": {"fastest_steps_of_each_reactant_and_ligand": {"RhCl(CO)2*": [{"step": "RhCl(CO)2* → RhCl(CO)* + CO*", "values": "as above"}, {"step": "RhCl(CO)2* → Rh(CO)2* + Cl*", "rev-vdW-DF2": [-0.25, 0.23, 10.1, 10.5, 10.8], "r²SCAN+rVV10": [-0.31, 0.25, 9.9, 10.3, 10.7], "optB88-vdW": [-0.15, 0.24, 10.1, 10.5, 10.8], "RPBE": [-0.09, 0.19, 10.5, 10.9, 11.1], "bonds_at_the_saddle": "Rh–Cl 3.29 Å", "log10_prefactor": 12.6}, {"step": "RhCl(CO)2* + O* → RhCl(CO)* + CO2*", "note": "Its top is the highest of several saddles.", "rev-vdW-DF2": [0.55, -4.0, -0.9, 1.3], "r²SCAN+rVV10": [0.75, 1.86, -6.2, -2.7, -0.3], "optB88-vdW": [0.48, 1.6, -3.4, -0.4, 1.7], "RPBE": [-0.08, 1.54, -2.8, 0.1, 2.1], "bonds_at_the_saddle": "Rh–C 2.06 Å, C–O 1.73 Å", "log10_prefactor": 13.6}, {"step": "RhCl(CO)2* → RhCl(CO)2(g)", "rev-vdW-DF2": [3.58, 3.58, -19.3, -12.8, -8.3], "r²SCAN+rVV10": [4.14, 4.14, -25.3, -17.7, -12.5], "optB88-vdW": [3.53, 3.53, -18.9, -12.4, -8.0], "RPBE": [1.92, 1.92, -1.7, 1.7, 4.1], "log10_prefactor": 18.6}], "CO*": [{"step": "CO* → CO(g)", "values": "as above"}, {"step": "CO* → C* + O*", "rev-vdW-DF2": [0.96, 2.8, -16.9, -11.8, -8.2], "r²SCAN+rVV10": [0.79, 2.83, -17.2, -12.1, -8.4], "optB88-vdW": [1.0, 2.84, -17.4, -12.2, -8.5], "RPBE": [1.24, 3.04, -19.5, -13.9, -10.0], "bonds_at_the_saddle": "C–O 1.86 Å", "log10_prefactor": 12.8}]}, "the_precursor_alone": {"about": "One dose and purge of the precursor on the clean face at 400 °C, in rev-vdW-DF2's simulation.", "gases_given_off_less_taken_up_per_nm2": {"CO(g)": 460, "RhCl(CO)2(g)": -220, "Cl2(g)": 110, "[RhCl(CO)2]2(g)": -4.0, "Cl(g)": 0.0063}, "left_on_each_nm2": {"Cl*": 7.1}, "doubt": "For its gases to leave at 400 °C, the model's crowding has to weaken their binding: Cl2's by at least 2.1 eV. On a real face they may stay, or react in another way.", "one_of_its_routes": "RhCl(CO)2(g) → Rh(s) + 1/2 Cl2(g) + 2 CO(g)", "steps": [{"step": "RhCl(CO)2(g) → RhCl(CO)2*", "rev-vdW-DF2": [-3.58, 0.0, -1.6, 0.5, 2.0], "r²SCAN+rVV10": [-4.14, 0.0, -2.8, -0.5, 1.1], "optB88-vdW": [-3.53, 0.0, -1.8, 0.4, 1.8], "RPBE": [-1.92, 0.0, 1.5, 3.0, 3.6]}, {"step": "RhCl(CO)2* → RhCl(CO)* + CO*", "values": "as above"}, {"step": "RhCl(CO)* → RhCl* + CO*", "values": "as above"}, {"step": "RhCl* → Rh* + Cl*", "values": "as above"}, {"step": "CO* → CO(g)", "times": "2", "values": "as above"}, {"step": "2 Cl* → Cl2(g)", "times": "1/2", "note": "No minimum was found for Cl2*, whose pieces stand for it.", "rev-vdW-DF2": [4.38, 4.38, -30.0, -22.0, -16.4], "r²SCAN+rVV10": [5.01, 5.01, -36.7, -27.6, -21.2], "optB88-vdW": [4.31, 4.31, -29.2, -21.4, -15.9], "RPBE": [3.31, 3.31, -18.7, -12.7, -8.5], "log10_prefactor": 16.4}, {"step": "Rh* → Rh(s)", "values": "as above"}]}, "by_thermodynamics": {"about": "Each reactant's most favourable overall reaction by itself or with the film, whatever its rate, among the calculated solids and this network's gases, by rev-vdW-DF2's free energy at 300 °C.", "[RhCl(CO)2]2": {"reaction": "[RhCl(CO)2]2(g) → 2 Rh(s) + 2 C(s) + 2 CO2(g) + Cl2(g)", "electronic energy, and free energy at 200, 300 and 400 °C with each gas at 1 bar, in eV": {"rev-vdW-DF2": [-0.03, -0.9, -1.07, -1.24], "r²SCAN+rVV10": [0.23, -0.64, -0.81, -0.98], "optB88-vdW": [0.19, -0.68, -0.85, -1.02], "RPBE": [0.94, 0.07, -0.1, -0.27]}, "agreement": "The functionals agree on the sign at 300 °C, where they differ by up to 0.97 eV, or 137% of its mean size."}, "O3": {"reaction": "3/2 Rh(s) + O3(g) → 3/2 RhO2(s)", "electronic energy, and free energy at 200, 300 and 400 °C with each gas at 1 bar, in eV": {"rev-vdW-DF2": [-5.55, -4.43, -4.21, -3.99], "r²SCAN+rVV10": [-6.35, -5.22, -5.01, -4.79], "optB88-vdW": [-5.94, -4.82, -4.6, -4.38], "RPBE": [-4.22, -3.1, -2.88, -2.67]}, "agreement": "The functionals agree on the sign at 300 °C, where they differ by up to 2.13 eV, or 51% of its mean size."}}, "decomposition_in_the_gas": {"method": "Single points in Gaussian bases in our DFT code, on PBE0-D3(BJ) structures, for the single steps that a search with the learned potential OrbMol-v2 found likeliest. Saddles have transition-state theory's rates, and bonds that break without one a ceiling, from rejoining at every collision. The rates are for 10 Pa of the vapour in 100 Pa of N2, and are forward ones alone, so less is lost where the products rejoin. Surfaces, chains and routes of several steps aren't counted, and can be far faster. Against 5 measured rates of silanes' and aluminium alkyls' eliminations at high pressure, the rates were off by a mean factor of 18.1 in ωB97M-V, 19.8 in PBE0-D3(BJ) and 86.0 in r²SCAN-D4. As free-energy barriers, in ωB97M-V, 8 differences between them of over 0.2 eV (0.68 on average) were 29% off, and 100% had the right sign. So ωB97M-V missed our pass mark (tenfold, with differences under 50% off and 85% right in sign). No transition metal's rate was checked, nor the slowing at low pressure. These rates aren't in the simulation.", "[RhCl(CO)2]2": {"fastest_at_400_°C": "Rh2Cl2(CO)4 → Rh2Cl2(CO)3 + CO", "log10 of a ceiling on the calculated channels' forward rate per second at 200, 300 and 400 °C": {"ωB97M-V": [-3.2, 0.6, 3.3], "PBE0-D3(BJ)": [-6.4, -2.0, 1.1], "r²SCAN-D4": [-8.6, -3.8, -0.5], "ωB97M(2)": [-6.1, -1.8, 1.2]}, "notes_on_the_results": {"doubts": ["The splitting of Rh2Cl2(CO)4 isn't counted as decomposition. In ωB97M-V, under 0.1% of the formula units in 10 Pa are single RhCl(CO)2 at 100 °C, and 0.156% at 400 °C. The total lacks their reactions with each other, and the oligomers' own channels, but for a neutral ligand's loss."]}}, "O3": {"fastest_at_400_°C": "O3 → O2 + O", "log10 of a ceiling on the calculated channels' forward rate per second at 200, 300 and 400 °C": {"ωB97M-V": [0.5, 1.8, 2.7], "PBE0-D3(BJ)": [0.5, 1.8, 2.7], "r²SCAN-D4": [-1.4, 0.2, 1.4], "ωB97M(2)": [0.3, 1.6, 2.5], "CCSD(T)": [-1.6, 0.1, 1.3]}}}}, "simulated_growth": {"about": "Simulated every 25 °C. Growth is the metal's atoms a nm² in the last cycle, and counts from 0.15. It's unlimited, as in chemical vapour deposition, if it's over 30 or if a dose of the precursor by itself still deposits over a quarter as much after 200 to 1,900 s of it, on the shared steps, which lack any traps or routes that this cycle's add. That deposit may then still be changing, by tenfold or more. What one reactant deposits otherwise is named at about that share, and etching is a net loss of the metal. Such rates assume an endless supply of gas. Self-limited growth needn't be saturated, since the cycle may clear the residues that stop a reactant by itself. A window is where growth is self-limited, the metal's share of the deposit is within 9 at.% of the film's, the precursor doesn't go on depositing with its residues, and no foreign solid is named. One is named only if it's favoured at the end of every dose (in unlimited growth, of the precursor's), among the elements and the incomplete set of compounds, nearly all binary, that were calculated. The face also has to hold over one atom a nm² of each of its foreign elements, even if only in whole ligands, so a solid may be favoured within a window too. Of several, the one that gains most for each of its atoms is named, though another may be more stable. All four functionals put every checked deposition from a halide, a carbonyl or RuO4 too far uphill, by about half of its enthalpy's mean size, so a lack of growth, or etching, may be false even where they agree.", "doubt": "The precursor's carbon has no sink in the model's main runs, so any that stays shuts the face, and limits the growth by assumption. A lack of deposition by the precursor alone, or a window's upper end, is therefore no sign that it's stable. In the other limit, if its carbon can also become graphite with no barrier, which may be too easy, the precursor alone first goes on depositing at 250 °C in rev-vdW-DF2. Only bare C atoms and chains become graphite, so any other fragments can jam the face, and delay that by over 100 K. RhCl3 (which is assumed to be as volatile as RhI3) or RhO2 leaves as fast as its vapour pressure in the model allows at 475 to 650 °C in rev-vdW-DF2; 550 to 650 °C in r²SCAN+rVV10; 525 to 650 °C in optB88-vdW; 350 °C in RPBE. That rate is an upper bound, and the pressure can be several powers of ten off, so any etching, onset or end of growth there is unsure. At 225 to 250 °C in rev-vdW-DF2; 275 to 300 °C in r²SCAN+rVV10; 225 to 250 °C in optB88-vdW the face grows under a layer of RhCl3*, whose volatility is assumed and whose size is rough, so that growth may be false.", "rev-vdW-DF2": {"°C": [100, 150, 200, 250, 300, 350, 400], "Rh in a cycle": [0, 0, 0, 4.2, 0, 0, 230], "Rh from the precursor alone, with no sink for its carbon": [0.021, 0, 0.0092, 0.24, 3.5, 29, 220], "Rh from the precursor alone, if its residues can form solids, and its carbon graphite, with no barrier": [0.021, 0, 0.0092, 0.24, 3.5, 29, 220], "C left in broken ligands by its first dose": [0, 0, 0, 0, 0, 0, 0], "at_200_°C_where_the_cycles_give_no_growth": {"left_on_each_nm2": {"O*": 16}, "most_limiting_step": "The face is still slowly filling with O, of which the doses remove less than they bring."}}, "r²SCAN+rVV10": {"°C": [100, 150, 200, 250, 300, 350, 400], "Rh in a cycle": [0, 0, 0, 2.9, 3.5, 8.7, 0], "Rh from the precursor alone, with no sink for its carbon": [0.019, 0, 0, 0.009, 0.17, 2.2, 15], "Rh from the precursor alone, if its residues can form solids, and its carbon graphite, with no barrier": [0.019, 0, 0, 0.009, 0.17, 2.2, 15], "C left in broken ligands by its first dose": [0, 0, 0, 0, 0, 0, 0], "at_225_°C_where_the_cycles_give_no_growth": {"left_on_each_nm2": {"O*": 4.7, "RhCl2*": 2.4}, "most_limiting_step": "The face is still slowly filling with O, of which the doses remove less than they bring."}}, "optB88-vdW": {"outcomes": {"50 to 175 °C": "no growth of Rh, with solid RhO2 favoured", "200 to 275 °C": "self-limited growth", "300 to 350 °C": "no growth of Rh, with solid RhO2 favoured", "375 to 650 °C": "unlimited growth"}, "°C": [100, 150, 200, 250, 300, 350, 400], "Rh in a cycle": [0, 0, 2.9, 3.6, 0, 0, 170], "Rh from the precursor alone, with no sink for its carbon": [0, 0, 0.006, 0.18, 2.6, 22, 160], "Rh from the precursor alone, if its residues can form solids, and its carbon graphite, with no barrier": [0, 0, 0.006, 0.18, 2.6, 22, 160], "C left in broken ligands by its first dose": [0, 0, 0, 0, 0, 0, 0], "at_175_°C_where_the_cycles_give_no_growth": {"left_on_each_nm2": {"O*": 6.2, "RhCl2*": 2.1}, "most_limiting_step": "The face is still slowly filling with O, of which the doses remove less than they bring."}}, "RPBE": {"outcomes": {"50 to 350 °C": "no growth of Rh, with solid RhO2 favoured", "375 to 650 °C": "unlimited growth"}, "°C": [100, 150, 200, 250, 300, 350, 400], "Rh in a cycle": [0, 0, 0, 0, 0, -0.068, 2200], "Rh from the precursor alone, with no sink for its carbon": [0.0086, 0.23, 6.5, 89, 540, 1700, 2500], "Rh from the precursor alone, if its residues can form solids, and its carbon graphite, with no barrier": [0.0086, 0.23, 6.5, 89, 540, 1700, 2500], "C left in broken ligands by its first dose": [0, 0, 0, 0, 0, 0, 0], "at_350_°C_where_the_cycles_give_no_growth": {"left_on_each_nm2": {"O*": 8.3}, "most_limiting_step": "2 O* → O2*, in the dose and purge of O3. Its barrier on the bare face is 2.69 eV. Made ten times faster both ways, it raises the growth a few cycles later from -0.068 to 1.4e+03, the most of 6 tried that pile up no residue. Over the last 20 of 200 more cycles the mean growth is 1.4e+03 with that haste, and -0.068 without."}}, "rev-vdW-DF2, if every adsorbate crowds every other": {"50 to 200 °C": "no growth of Rh, with solid RhO2 favoured", "225 to 275 °C": "self-limited growth", "300 to 350 °C": "no growth of Rh, with solid RhO2 favoured", "375 to 650 °C": "unlimited growth"}, "rev-vdW-DF2, if a metal atom can join or leave the film with one halogen, as at a kink": {"50 to 350 °C": "no growth of Rh, with solid RhO2 favoured", "375 to 650 °C": "unlimited growth"}}, "one_simulated_cycle": {"about": "Cycle 31 of rev-vdW-DF2's simulation at 250 °C, on each nm². Only the largest amounts are given.", "doses": [{"dose": "[RhCl(CO)2]2", "gases_given_off_less_taken_up": {"CO2(g)": 4.8, "CO(g)": 3.5, "[RhCl(CO)2]2(g)": -1.7, "RhCl(CO)2(g)": -0.7, "Cl2(g)": 0.069}, "left_after_its_purge": {"RhCl3*": 2.4, "Cl*": 1.1}}, {"dose": "O3", "gases_given_off_less_taken_up": {"O2(g)": 25000000, "O3(g)": -17000000, "Cl(g)": 2.4, "Cl2(g)": 0.83}, "left_after_its_purge": {"O*": 4.8, "RhCl3*": 1.3, "Cl*": 0.38}}]}, "simulated_window_up_to_400_°C": {"rev-vdW-DF2": "225 to 275 °C", "r²SCAN+rVV10": "250 to 325 °C", "optB88-vdW": "200 to 275 °C", "RPBE": "none", "agreement": "The functionals disagree on whether there is one.", "rev-vdW-DF2, if every adsorbate crowds every other": "225 to 275 °C", "rev-vdW-DF2, if a metal atom can join or leave the film with one halogen, as at a kink": "none", "what the precursor's own deposition leaves of each window if its carbon can also become graphite with no barrier": {"rev-vdW-DF2": "225 to 275 °C", "r²SCAN+rVV10": "250 to 325 °C", "optB88-vdW": "200 to 275 °C"}, "solids_within_a_cycle": "At 250 °C rev-vdW-DF2 favours solid RhO2 after O3, by 1.28 eV an atom. The model keeps such atoms on top, for another dose to remove, so a real film may be less pure, or that solid."}}